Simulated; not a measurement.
{"formula": "GaGeS", "space_group": "R-3m", "property": "Seebeck coefficient against doping and temperature", "of": {"carriers": "electrons"}, "method": {"name": "Boltzmann equation at a constant relaxation time, on HSE06's bands with spin–orbit coupling, as our own script fitted them to its levels and r²SCAN's", "program": "The DFT code and BoltzTraP2 26.3.1", "known_error": "In our tests on 16 doped crystals with gaps under 1 eV in r²SCAN, it missed 66 measured coefficients by 20 μV/K in the median, and nine in ten by under 70. Our checks add no k-points between the lines that a note describes, so a value can occasionally be off by several times what they show, above all where many bands cross near an edge, as in a supercell."}, "notes": ["Each mass is that of one parabolic band with as many electrons and the same conductivity or Seebeck coefficient. Those are of the electrons alone, and count the undoped crystal's own among them.", "The values without an axis are for grains of all orientations side by side.", "While one sign of carrier conducts, the coefficient depends on how the relaxation time changes with energy, and not on its length. The second set of values has scattering in proportion to the density of states, which in doped crystals missed measurements by more, nearly always falling short, and sometimes had the wrong sign.", "Doping only moves the Fermi level in the static crystal's bands, which is crude at 10²¹ per cm³. Phonon drag and polarons are left out, and whether the crystal can be so doped or so heated isn't calculated."], "caution": "Some of these results are doubtful; see the notes after them.", "structure": {"cell": {"a": 3.765, "c": 32.453}, "sites": [["Ga", "6c", 0, 0, 0.2447], ["Ge", "6c", 0, 0, 0.3192], ["S", "6c", 0, 0, 0.1185]], "relaxed_in": "r²SCAN+rVV10", "starting_structure": "a calculated one from the Alexandria database"}, "values": {"net_doping_per_cm3": [1e+18, 1e+19, 1e+20, 1e+21], "seebeck_coefficient_microvolt_per_K": {"300 K": [-271, -106, -32, null], "600 K": [-364, -181, -71, null], "900 K": [-354, -242, -119, null]}, "seebeck_coefficient_with_scattering_by_density_of_states_microvolt_per_K": {"300 K": [-221, -66, -2, null], "600 K": [-306, -125, -9, null], "900 K": [-334, -169, -24, null]}, "seebeck_coefficient_by_axis_microvolt_per_K": {"a": {"300 K": [-273, -109, -36, null], "600 K": [-369, -187, -78, null], "900 K": [-339, -251, -129, null]}, "c": {"300 K": [-266, -100, -16, null], "600 K": [-353, -167, -40, null], "900 K": [-397, -216, -79, null]}}, "conductivity_over_relaxation_time_1e18_per_ohm_m_s": {"300 K": [0.15, 1.4, 10, null], "600 K": [0.14, 1.3, 9.7, null], "900 K": [0.15, 1.2, 9.2, null]}, "conductivity_over_relaxation_time_by_axis_1e18_per_ohm_m_s": {"a": {"300 K": [0.16, 1.5, 12, null], "600 K": [0.15, 1.4, 12, null], "900 K": [0.16, 1.3, 11, null]}, "c": {"300 K": [0.14, 1.3, 6.4, null], "600 K": [0.12, 1.1, 6.0, null], "900 K": [0.11, 0.93, 5.5, null]}}, "undoped_seebeck_coefficient_microvolt_per_K": {"300 K": -176, "600 K": -134, "900 K": -103}, "undoped_seebeck_coefficient_with_scattering_by_density_of_states_microvolt_per_K": {"300 K": -926, "600 K": -480, "900 K": -328}, "undoped_seebeck_coefficient_by_axis_microvolt_per_K": {"a": {"300 K": 63, "600 K": -12, "900 K": -22}, "c": {"300 K": -1226, "600 K": -675, "900 K": -490}}, "undoped_conductivity_over_relaxation_time_1e18_per_ohm_m_s": {"300 K": 3.5e-06, "600 K": 0.0051, "900 K": 0.073}, "undoped_conductivity_over_relaxation_time_by_axis_1e18_per_ohm_m_s": {"a": {"300 K": 4.3e-06, "600 K": 0.0063, "900 K": 0.09}, "c": {"300 K": 2e-06, "600 K": 0.0028, "900 K": 0.038}}, "undoped_carriers_of_each_sign_per_cm3": {"300 K": 14000000000000.0, "600 K": 2.3e+16, "900 K": 3.8e+17}, "fermi_level_above_the_conduction_band_bottom_eV": {"300 K": [-0.01, 0.09, 0.35, null], "600 K": [-0.09, 0.06, 0.33, null], "900 K": [-0.18, 0.01, 0.3, null]}, "conductivity_mass_in_electron_masses": {"300 K": [0.19, 0.2, 0.28, null], "600 K": [0.2, 0.22, 0.29, null], "900 K": [0.23, 0.24, 0.31, null]}, "seebeck_mass_in_electron_masses": {"300 K": [0.17, 0.18, 0.23, null], "600 K": [0.18, 0.19, 0.26, null], "900 K": [0.21, 0.21, 0.32, null]}, "highest_power_factor_over_relaxation_time_1e10_W_per_m_K2_s": {"300 K": 1.9, "600 K": 12, "900 K": 31}, "doping_at_that_power_factor_per_cm3": {"300 K": 2e+20, "600 K": 3e+20, "900 K": 3e+20}, "seebeck_coefficient_at_that_power_factor_microvolt_per_K": {"300 K": -32, "600 K": -77, "900 K": -113}, "with_a_coefficient_of_at_least_100_microvolt_per_K": {"highest_power_factor_over_relaxation_time_1e10_W_per_m_K2_s": {"300 K": 1.6, "600 K": 4.6}, "doping_at_that_power_factor_per_cm3": {"300 K": 6e+18, "600 K": 2e+19}, "seebeck_coefficient_at_that_power_factor_microvolt_per_K": {"300 K": -134, "600 K": -127}}, "gap_of_these_bands_eV": 0.67}, "ground_state": {"method": "r²SCAN+rVV10", "program": "dft", "energy_above_hull_meV_per_atom": 50, "magnetic_order": "none"}, "notes_on_the_results": {"notes": ["The bands are r²SCAN's, corrected by a fit to HSE06's own levels at 49 k-points. Near the edges the fit misses a point that is left out of it by about 1 meV, on average.", "The bands have a gap of 0.67 eV, against a gap of 0.33 eV in r²SCAN with spin–orbit coupling.", "Within 0.3 eV of their bottom, the conduction bands have minima at the zone-boundary point k = (0, 0, 1.5) (one valley). Here k is in the reciprocal axes of the conventional cell. Valleys with a barrier of under 15 meV between them count as one. Where two bands cross, the interpolation can make the crossing look like a valley.", "The sums count the calculated bands' states within 1.2 eV of the band edges, with BoltzTraP2's limit on the Fermi function's argument (fd._FD_XMAX) set to 60. For the second set, our script finds the mean squared velocity at each energy in bins of 0.005 meV, on up to eight randomly shifted k-meshes.", "BoltzTraP2 interpolated the bands from 228 k-points that symmetry leaves distinct, and misses further points near the edges by about 1 meV. The crystal's lattice planes lie up to 10.8 Å apart, so each k-point near a band edge was put on a line of 12 across the zone, at right angles to those planes. As a check, the sums were repeated with lines of half as many, and with a Fourier series that is smoother from one line to the next, each time with other random shifts. That changes the given tables of Seebeck coefficients and conductivities by 1% or less, with a coefficient's size taken as at least 86 μV/K and at most 500.", "The undoped crystal's own electrons and holes change the coefficient by 10 μV/K or more up to 10¹⁸ per cm³ at 900 K, and the second set's often at heavier doping and lower temperature too. Those values hang on the gap, and on giving electrons and holes the same relaxation time.", "The undoped values hang on the gap, and the coefficient above all on the assumption that electrons and holes have the same relaxation time. At 300 and 600 K they hold only for a perfect crystal, since a real one's defects can outnumber so few carriers.", "A null Seebeck coefficient at one doping is where the Fermi level would lie over 0.5 eV beyond the gap, which wasn't calculated.", "The highest power factor is sought among the dopings of 10¹⁷ to 10²¹ per cm³ that give the coefficient the carriers' own sign, and leave the Fermi level within 0.5 eV of the gap. At 300, 600 and 900 K it is still rising at one of those limits. At 300 and 600 K its coefficient is under 100 μV/K in size, so the carriers' own conduction of heat would leave a poor thermoelectric.", "The remaining notes are on the crystal's structure and ground state.", "In r²SCAN+rVV10, a gap as narrow as this crystal's is often half the real one, or less."]}, "run_times": {"this_property": ["r²SCAN single point, 2 runs (6 atoms): 7 s (100 k-points) and 11 s (432 k-points) on 4 vCPUs (AMD EPYC).", "r²SCAN single point with band energies, 2 runs (6 atoms, 169 k-points): 6 s (bands at 7 k-points) and 12 s (bands at 89 k-points) on 4 vCPUs (AMD EPYC).", "r²SCAN+SOC single point with band energies, 3 runs (6 atoms, 169 k-points): from 4 s (bands at 23 k-points) to 8 s (bands at 49 k-points) on 16 vCPUs, summing to 18 s.", "r²SCAN+SOC single point with band energies, 2 runs (6 atoms, 169 k-points): 14 s (bands at 8 k-points) and 16 s (bands at 6 k-points) on 4 vCPUs (Intel Xeon).", "Gaussian-process model of a hybrid's correction to the bands, 3 runs: 1 s each on 4 vCPUs (AMD EPYC), summing to 3 s.", "HSE06+SOC single point with band energies, 2 runs (6 atoms, 49 k-points, light settings): 61 s (bands at 23 k-points) and 83 s (bands at 18 k-points) on 16 vCPUs (Intel Xeon).", "r²SCAN+SOC single point with band energies (6 atoms, 169 k-points, bands at 107 k-points): 10 s on 16 vCPUs (Intel Xeon).", "BoltzTraP2, band interpolation and Boltzmann transport, 3 runs (6 atoms, 5 bands): from 6 s to 10 s (both of those: 228 irreducible k-points) on 4 vCPUs (AMD EPYC), summing to 25 s.", "BoltzTraP2, band interpolation and search for valleys (6 atoms, 5 bands, 127 irreducible k-points): 4 s on 4 vCPUs (AMD EPYC).", "Together these used 52 vCPU-minutes."]}}